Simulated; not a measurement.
{"formula": "PtS2", "space_group": "R-3m", "property": "point defect", "of": {"defect": "Pt vacancy"}, "method": {"name": "r²SCAN+rVV10 supercell at one k-point, searched from several starting structures in PBEsol, corrected for its size, and set against HSE06's band edges", "program": "VASP 6.6.1, with our DFT code for the band edges and the permittivity, and pydefect 0.10.1 for the correction"}, "notes": ["Charges from +2 to −4 were calculated, in a supercell of 48 atoms whose images lie 10.2 Å apart. There, at one mean-value k-point, away from Γ, VASP relaxed 42 defect structures with PBEsol, and then, with r²SCAN+rVV10, the best at each charge that the defect held. A relaxation stops, often at its first step in the second functional, once it is predicted to gain under 4 meV more in the first or 8 meV in the second, and that gain is counted. One that runs out of steps may have up to 50 meV left. The size correction (after Kumagai and Oba) uses a static permittivity of 4.1 to 13.3 by axis.", "The remaining notes are on the crystal's structure and ground state.", "The gap in r²SCAN+rVV10 is typically 20 to 30% too narrow, by our tests."], "caution": "Some of these results are doubtful; see the notes after them.", "values": {"host_band_gap_eV": 2.07, "stable_charges": [1, 0, -1, -2], "transition_levels": [{"charges": "+1/0", "above_valence_band_eV": 0.52, "below_conduction_band_eV": 1.55}, {"charges": "0/-1", "above_valence_band_eV": 1.63, "below_conduction_band_eV": 0.44}, {"charges": "-1/-2", "above_valence_band_eV": 1.81, "below_conduction_band_eV": 0.27}], "formation_energy_with_fermi_level_at_valence_band_top_eV": {"+2": 2.71, "+1": 2.35, "0": 2.87, "-1": 4.51, "-2": 6.31, "-3": 8.71, "-4": 11.27}, "formation_energy_with_fermi_level_in_mid_gap_eV": 2.87, "growth_for_these_energies": {"favours_the_defect": "most", "chemical_potentials_from_elements_at_0_K_eV": {"Pt": -1.22}, "in_equilibrium_with": ["elemental S"]}, "opposite_growth": {"chemical_potentials_from_elements_at_0_K_eV": {"Pt": -0.85}, "in_equilibrium_with": ["solid PtS from the Materials Project"], "adds_to_formation_energy_eV": 0.36}, "unpaired_electrons": {"+1": 1, "0": 0, "-1": 1, "-2": 0}, "capture_of_a_carrier": {"charge_before": 1, "captures": "electron", "zero_phonon_line_eV": 1.55, "relaxation_energy_eV": 0.17, "mean_phonon_energy_meV": null, "huang_rhys_factor": null, "classical_barrier_to_nonradiative_capture_eV": null, "emission_peak_if_radiative_eV": 1.39, "emission_width_at_300_K_eV": 0.22}}, "structure": {"cell": {"a": 3.523, "c": 18.561}, "sites": [["Pt", "3a", 0, 0, 0], ["S", "6c", 0, 0, 0.4005]], "relaxed_in": "r²SCAN+rVV10", "starting_structure": "a calculated one from the Alexandria database"}, "ground_state": {"method": "r²SCAN+rVV10", "program": "our DFT code", "energy_above_hull_meV_per_atom": 38, "magnetic_order": "none"}, "notes_on_the_results": {"notes": ["Aligned by the mean electrostatic potential, HSE06's valence-band top lies 0.30 eV below r²SCAN+rVV10's, and its conduction-band bottom 0.28 eV above r²SCAN+rVV10's, whose gap is 1.49 eV with the supercell's settings. These values leave out spin–orbit coupling, which widens the ground state's gap by 0.03 eV. Unless it is said below, a deep level stays put while those edges move, so its depth changes by that edge's shift.", "At a charge of −2, its 6 nearest S (at first 2.39 Å away) move by up to 0.5 Å outwards and 0.6 Å inwards, and two S have formed a bond of 2.13 Å. At a charge of −1, with one unpaired electron and 65% of the atoms' spin on two S, its 6 nearest S (at first 2.39 Å away) move by up to 0.5 Å outwards and 0.6 Å inwards, and two S have formed a bond of 2.12 Å. At a charge of 0, one S atom nearby moves 2.2 Å, into the empty site, and then has 5 S at 2.31 to 2.48 Å. At a charge of +1, with one unpaired electron and 67% of the atoms' spin on two S, its 6 nearest S (at first 2.39 Å away) move by up to 0.5 Å outwards and 0.5 Å inwards, and 4 atoms have between them formed 2 S–S bonds of 2.14 Å.", "At a charge of +2 it or the atoms near it can rearrange, but the best such structure that was found misses being stable by 0.35 eV where it comes nearest: its 6 nearest S (at first 2.39 Å away) move about 0.35 Å inwards, and 6 atoms have between them formed 3 S–S bonds of 2.20 Å.", "At a charge of +1 the defect can capture an electron from the conduction-band bottom, which frees 1.55 eV. The atoms then rearrange, by 13.3 amu^½ Å in mass-weighted distance, and give 0.17 eV to phonons, so the emission peaks at 1.39 eV. An atom moves by 1.5 Å or more, so that distance is too long if a like site lies nearer. By the forces that set off that motion, the phonons' mean energy is 16 meV, and so the Huang–Rhys factor is 10. That makes the band 0.12 eV wide at half its height in the cold, and 0.22 eV at 300 K. The two states' parabolas cross 2.9 eV up, which is the classical barrier to capture without light. Any error in HSE06's gap passes into these energies. One pair of parabolas doesn't describe so long a move, so the phonons' energy, the Huang–Rhys factor and the barrier can't be trusted. In our tests in GaN, this method's emission peaks were 0.15 to 0.9 eV too low.", "At a charge of −2 or above, the vacancy's holes can bond the anions around it in many ways. So further starting structures brought those anions together, or moved one towards the empty site. The most promising new structures, if any, were also relaxed in r²SCAN+rVV10, and count where it finds them clearly lower. A still lower one isn't ruled out. That near the conduction-band bottom, and at so high a charge, (−1/−2) may not lie in the gap at all, given the error of the correction for the cell's size.", "At a charge of −3 and −4, where it isn't stable, the last carriers may be the band's own, which only so small a cell holds near the defect. The size correction reaches 4.0 eV, so the energy at a charge of −3 and −4 is less sure. The level (−1/−2) lies inside r²SCAN's own conduction band, and would leave the gap if it moved with that edge to HSE06's. The charge −1 is stable by only 0.09 eV, which is within this method's error, so it may not be stable at all. At a charge of 0 it has in effect become S on Pt's site beside a vacancy of S. No barrier to that change was calculated, so a plain vacancy may persist, with other levels. Only the nearest neighbours are listed, so longer bonds may be left out.", "The remaining notes are on the crystal's structure and ground state.", "The crystal lies 38 meV per atom above another structure of this formula, a measured one (COD 1541044) in space group P-3m1."], "on_the_method": {"known_error": "This sort of defect wasn't checked systematically, but donors' levels deeper than 0.1 eV were 0.4 eV from measured ones on average, and anion vacancies' 0.6 eV; formation energies were 0.5 eV off for Schottky and Frenkel pairs, nearly all in halides, and a like calculation of neutral oxygen vacancies was 0.8 eV off."}}, "run_times": {"this_property": ["Our DFT code, r²SCAN single point, 2 runs (3 atoms): 3 s (196 k-points) and 5 s (578 k-points) on 4 vCPUs (AMD EPYC).", "Our DFT code, r²SCAN single point with band energies, 3 runs (3 atoms, 196 k-points): from 3 s (bands at 100 k-points) to 5 s (bands at 70 k-points) on 4 vCPUs (AMD EPYC), summing to 11 s.", "Our DFT code, HSE06 single point with band energies (3 atoms, 196 k-points, bands at 6 k-points): 31 s on 16 vCPUs (AMD EPYC).", "Our DFT code, r²SCAN single point with band energies (3 atoms, 256 k-points, bands at 4 k-points): 5 s on 4 vCPUs (AMD EPYC).", "Our DFT code, r²SCAN DFPT Γ-point phonons, permittivity and Born charges with their ground state (3 atoms, 256 k-points, further k-points of its own for the field's response): 29 s on 4 vCPUs (AMD EPYC).", "pydefect, finite-size charge corrections, 43 runs: 2 to 4 s each on 4 vCPUs, summing to 1.7 min.", "Its runs, timed or not, include those on the perfect crystal, and any on an element, but not those behind its hull of competing phases."]}}